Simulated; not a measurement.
{"formula": "Y2NiGeO6", "space_group": "P2_1/c", "property": "refractive index and optical absorption", "method": {"name": "r²SCAN+U by independent particles, moved to HSE06's gap, without excitons, local fields, phonons or spin–orbit coupling", "program": "dft", "known_error": "We have no test on magnets, and in our tests on 54 other crystals with direct gaps over 1.2 eV, it missed the refractive index measured below the gap by 3% on average."}, "notes": ["In a magnet one shift for all transitions is crude, and those within an ion's own shell, which colour many such crystals, are missing.", "The onsets share the error of HSE06's gap. In our tests on 44 magnetic insulators of 3d metals, HSE06 missed the measured gap, mostly an edge of absorption, by 0.7 eV on average, and was usually too wide.", "The remaining notes are on the crystal's structure and ground state.", "In our tests on oxides of divalent Mn or Ni, the gap in r²SCAN with a U was mostly too narrow, by up to 1.8 eV.", "r²SCAN+U can choose the wrong magnetic order, or give one to a crystal that really has none."], "values": {"refractive_index_at_long_wavelengths": 1.99, "electronic_permittivity": 3.95, "refractive_index_at_589_nm": 2.02, "refractive_index_at_589_nm_by_polarisation": {"nearly perpendicular to the ab plane": 2.0, "at 10° from a": 2.03, "at 9° from b": 2.03}, "birefringence_at_long_wavelengths": 0.03, "birefringence_at_589_nm": 0.032, "abbe_number": 47, "onset_of_direct_absorption_at_1_per_μm_eV": 5.32, "onset_above_band_gap_eV": 0.34, "onset_of_direct_absorption_at_10_per_μm_eV": 5.96, "direct_absorption_at_589_nm_per_μm": 0, "efficiency_of_an_ideal_solar_cell_0.5_μm_thick_by_direct_absorption_percent": 0.0}, "structure": {"cell": {"a": 5.244, "b": 5.552, "c": 9.119, "beta": 124.53}, "sites": [["Y", "4e", 0.2302, 0.0696, 0.7492], ["Ni", "2a", 0, 0, 0], ["Ge", "2d", 0.5, 0, 0.5], ["O", "4e", 0.1539, 0.1842, 0.4486], ["O", "4e", 0.262, 0.7097, 0.4423], ["O", "4e", 0.3683, 0.0366, 0.2607]], "relaxed_in": "r²SCAN+U (U = 2.4 eV on Ni)", "starting_structure": "a calculated one from the Open Quantum Materials Database"}, "ground_state": {"method": "r²SCAN+U", "program": "dft", "energy_above_hull_meV_per_atom": 0, "magnetic_order": "antiferromagnetic"}, "notes_on_the_results": {"notes": ["Every transition is moved up by 1.16 eV, which makes the least direct gap 5.00 eV, as in HSE06. The band gap in HSE06 is 4.98 eV, and without phonons nothing is absorbed between the two.", "The transition across r²SCAN+U's least direct gap is forbidden or nearly so: its Kane energy 2|p|²/m is under 0.01 eV. The first transition at that point whose mean Kane energy is 1 eV or more lies 2.19 eV higher.", "Direct absorption that is under 1 per μm, but can still matter in a thick piece, begins at the least direct gap of 5.00 eV.", "Some polarisation reaches 1 per μm at 5.23 eV, and at 5.44 eV all of them do, a spread of 0.21 eV. The first polarisation lies at 38° from b and the last at 19° from c, 87° apart.", "Up to 12 eV, the mean ε₂, smoothed, has a peak of 6.2 at 9.6 eV."]}, "run_times": {"this_property": ["HSE06 single point with band energies (40 atoms, 18 k-points, bands at 6 k-points, spin-polarised): 96 s on 32 vCPUs (AMD EPYC).", "r²SCAN+U single point with independent-particle optics, 2 runs (40 atoms, 96 k-points, spin-polarised): 3.7 min (1 k-point for the optics, 123 empty bands) and 57 min (163 empty bands) on 16 vCPUs (AMD EPYC).", "Together these used 17 vCPU-hours."]}}